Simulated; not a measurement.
{"formula": "TmNi2B2C", "space_group": "I4/mmm", "property": "relaxed structure and ground state", "method": {"name": "optB86b-vdW", "program": "VASP 6.6.1", "in_general": "The crystal is relaxed with density functional theory in VASP, a plane-wave PAW code, using optB86b-vdW, a nonlocal van der Waals functional, with spin. DFT starts from a learned potential's guess (PET-MAD or PET-OMat) where that lies near the starting structure, and from the starting structure too where the guess goes far. A few collinear magnetic orders are tried wherever a moment survives, and the relaxation keeps the starting symmetry unless such an order lowers it. All this is at 0 K, for perfectly ordered crystals, without zero-point energy, spin–orbit coupling or a Hubbard U. VASP gives the energies, forces and stresses, and our own optimiser moves the atoms and the cell, with the stress corrected for the finite cutoff.", "caveats": ["Holding 4f in the core can leave false steps in formation energy against La and Lu, which keep it in the valence. We haven't measured them in optB86b-vdW. A frozen 4f shell overstates the lanthanides' contraction. In our r²SCAN tests against measured cells, insulators' volumes were typically 2% too large with Pr or Nd and 1 to 2% too small with Dy to Tm, against 0.5% too large with Y, La or Lu.", "Our PAW files hold the 4f electrons of Tm in the core, as those of a trivalent ion, so its 4f moments and levels are left out unless a method treats that shell by name."]}, "notes": ["Tm is calculated as trivalent, with its 4f electrons held in the core, so their moment and levels are left out.", "Holding 4f in the core can leave false steps in formation energy against La and Lu, which keep it in the valence. We haven't measured them in optB86b-vdW. A frozen 4f shell overstates the lanthanides' contraction. In our r²SCAN tests against measured cells, insulators' volumes were typically 2% too large with Pr or Nd and 1 to 2% too small with Dy to Tm, against 0.5% too large with Y, La or Lu."], "values": {"volume_Å3_per_atom": 10.55, "density_g_per_cm3": 8.39, "formation_energy_eV_per_atom": -0.564, "band_gap_eV": 0.0, "magnetic_order_without_4f_moments": "none"}, "structure": {"cell": {"a": 3.477, "c": 10.475}, "sites": [["Tm", "2a", 0, 0, 0], ["Ni", "4d", 0, 0.5, 0.25], ["B", "4e", 0, 0, 0.3579], ["C", "2b", 0, 0, 0.5]], "relaxed_in": "optB86b-vdW", "starting_structure": "a calculated one from the Materials Project", "before_relaxation": {"space_group": "I4/mmm", "cell": {"a": 3.493, "c": 10.482}, "sites": [["Tm", "2a", 0, 0, 0], ["Ni", "4d", 0, 0.5, 0.25], ["B", "4e", 0, 0, 0.358], ["C", "2b", 0, 0, 0.5]]}}, "notes_on_the_results": {"notes": ["Relaxed TmNi₂B₂C: space group I4/mmm, 6 atoms in the primitive cell, 10.55 Å³ per atom, 8.39 g/cm³", "Neighbours: Tm has 4 C at 2.46 Å, 8 B at 2.87 Å, 8 Ni at 3.14 Å and 4 Tm at 3.48 Å. Ni has 4 B at 2.07 Å, 4 Ni at 2.46 Å and 4 Tm at 3.14 Å [NiB₄ tetrahedron, angles 107 to 114°]. B has 1 C at 1.49 Å and 4 Ni at 2.07 Å. C has 2 B at 1.49 Å (180° apart) and 4 Tm at 2.46 Å.", "Formation energy: −0.564 eV per atom, from hcp Tm (space group P6_3/mmc), ferromagnetic fcc Ni (space group Fm-3m), α-rhombohedral B (space group R-3m) and graphite (space group P6_3/mmc).", "Magnetism: no moments. No lower state came from starting with parallel or opposed spins. Tm's 4f moment is left out, since its 4f electrons are held in the core.", "Band gap (optB86b-vdW): none, so it is a metal. The density of states at the Fermi level, averaged over about 0.1 eV, is 0.58 per eV per atom."]}, "run_times": {"this_calculation": ["VASP, optB86b-vdW single point, 12 runs: from 24 s (6 atoms, 400 k-points, light settings) to 3.8 min (12 atoms, 200 k-points, spin-polarised, light settings) on 16 vCPUs, summing to 14 min.", "The learned potential PET-OMat, finite-difference Hessian to precondition DFT's relaxation, 2 runs (6 atoms): 8 to 9 s each on 4 vCPUs (AMD EPYC).", "VASP, optB86b-vdW relaxation, 2 runs (6 atoms, 3 steps): 1.9 min (800 k-points) and 3.0 min (288 k-points) on 16 vCPUs (AMD EPYC).", "VASP, optB86b-vdW single point with band energies (6 atoms, 800 k-points, bands at 172 k-points): 69 s on 16 vCPUs (Intel Xeon).", "Together these used 5.3 vCPU-hours."]}}